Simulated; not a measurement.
{"series": "on α-cristobalite SiO₂(101) with 4.9 single silanols per nm²: first SiH₂Me₂ binds at O–H and loses H as H₂; and in this step the radical R takes a hydrogen from the grafted group's central atom", "what_changes": "the radical R", "about": "These values are gathered from the members' own records, and the series may have further members that aren't given here. A pair of members is compared in the methods that have both. The methods disagree on it if two put it in opposite orders, each by more than any stated margin, and it's otherwise too close to tell if one is within that margin. Signs are counted likewise. A percentage is null where the mean size is within the margin. Agreement between methods doesn't show that they're right.", "quantities": [{"quantity": "the reaction energy, in eV", "methods_and_checks": ["Plane-wave PAW DFT on slabs in VASP 6.6.1, with no zero-point terms. A learned potential proposed the structures, r²SCAN+rVV10 converged them, and any other method is a single point on those. This sort of step hasn't been checked against measurements. Where 17 of our saddles' energies from the gas were set against experiments, mostly for small molecules on silicon and metals, r²SCAN+rVV10 was off by 0.38 eV on average (70% of their mean size), and too low in 16. On the same structures the error was 0.30 eV (55%) in rev-vdW-DF2, 0.28 eV (51%) in RPBE. These checks, and any counts of repeated searches, are from calculations in our DFT code, another code. On our DFT code's structures for 81 cases, VASP's barriers and energies differed from that code's by a mean 0.016 eV in r²SCAN+rVV10 (1.4% of their mean size), by 0.009 eV or less in HSE06-D3(BJ) and RPBE (under 1%), and by 0.031 eV in rev-vdW-DF2 (3%). In the 38 quickest of 64 cases that were repeated whole, r²SCAN+rVV10's values differed by a median 0.013 eV (1%). But three of those searches ended with another path or site, and had values up to fourfold, or 1.5 eV, apart. RPBE has no dispersion term, so can put a state that dispersion binds, as it does a large adsorbed molecule, far too high. The methods' agreement is therefore also counted without it. A value “on a cluster” is a hybrid's on the slab, corrected to the named method on a cluster that is cut from it, and so isn't independent of that hybrid's."], "members": [{"member": "H", "note": "Its radical was aimed by rule, with no wider search.", "r²SCAN+rVV10": -0.53, "CCSD(T) on a cluster": -0.41, "HSE06-D3(BJ)": -0.44, "rev-vdW-DF2": -0.66, "RPBE": -0.64, "ωB97M-V on a cluster": -0.35}, {"member": "O", "note": "Its own record lists a doubt. Its radical was aimed by rule, with no wider search.", "r²SCAN+rVV10": -0.54, "HSE06-D3(BJ)": -0.47, "rev-vdW-DF2": -0.61, "RPBE": -0.69}], "agreement": {"margin": 0.03, "all methods but CCSD(T) on a cluster and RPBE and ωB97M-V on a cluster": {"on_each_member's_sign": {"agree": 2, "disagree": 0}, "on_each_pair's_order": {"agree": 0, "disagree": 0, "too_close_to_tell": 1}}, "all methods": {"on_each_member's_sign": {"agree": 2, "disagree": 0}, "on_each_pair's_order": {"agree": 0, "disagree": 1}}, "HSE06-D3(BJ) against r²SCAN+rVV10": {"on_each_member's_sign": {"agree": 2, "disagree": 0}, "on_each_pair's_order": {"agree": 0, "disagree": 0, "too_close_to_tell": 1}, "mean_difference": 0.08, "mean_absolute_difference_as_percent_of_the_mean_size": 15.0, "mean_absolute_difference_in_changes_between_members_as_percent_of_their_mean_size": null}, "rev-vdW-DF2 against r²SCAN+rVV10": {"on_each_member's_sign": {"agree": 2, "disagree": 0}, "on_each_pair's_order": {"agree": 0, "disagree": 0, "too_close_to_tell": 1}, "mean_difference": -0.1, "mean_absolute_difference_as_percent_of_the_mean_size": 18.7, "mean_absolute_difference_in_changes_between_members_as_percent_of_their_mean_size": null}, "RPBE against r²SCAN+rVV10": {"on_each_member's_sign": {"agree": 2, "disagree": 0}, "on_each_pair's_order": {"agree": 0, "disagree": 0, "too_close_to_tell": 1}, "mean_difference": -0.13, "mean_absolute_difference_as_percent_of_the_mean_size": 24.3, "mean_absolute_difference_in_changes_between_members_as_percent_of_their_mean_size": null}}}]}